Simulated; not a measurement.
{"material": "amorphous SiO₂/largely crystalline HfO₂ with an oxide layer of 50% Sc and 50% Sr", "family": "dipole layers between amorphous silica and largely crystalline hafnia", "design": {"dopant": "Sr", "codopant": "Sc", "share": 50}, "added_cations_1e14_per_cm2": {"Sc": 3.63, "Sr": 3.63}, "method": "Learned potentials made this structure. NEP89 quenched the two films, and PET-MAD relaxed them, and then, with every mass set to 25 u, melted the middle of the stack at 5000 K, held it at 3200 K for 4.5 ps, cooled it to 1400 K in 9 ps and then to 100 K, and relaxed it. r²SCAN at 500 eV (PAW, Γ point, dipole correction) then relaxed it for up to 12 steps, towards 0.12 eV/Å. Atoms tagged 0 stayed where the potentials put them, and those tagged 2 moved as one body. The undoped stacks' and crystalline oxides' values were calculated beforehand in the DFT code, with the same PAW files. A threshold shift is the vacuum step of a blank, which is the same stack with a layer of HfO₂, less this stack's.", "check_against_measurements": "This method missed its check: for six elements, differences between mean shifts were 0.32 V off, where 0.25 was allowed and predicting no change gives 0.44. That supports a large change's direction, and not its size. The other quantities are unchecked. Measured with Sc alone, in other stacks: −0.05 V for a whole film of its oxide, with fixed charge taken out (Adachi et al., ECS Transactions 11(4), 157, 2007). Measured with Sr alone, in other stacks: the most negative of five caps of unknown dose (Kirsch et al., Applied Physics Letters, 2008), whose shifts were 0.25 to 0.6 V in size (Sivasubramani et al., VLSI Symposium 2007).", "limits": "There is no silicon channel, gate metal or fixed charge, and the layer was put at the interface by hand. The potentials have no explicit long-range electrostatics. PET-MAD's energies favour large dipoles more than r²SCAN's do, so it probably exaggerates differences between layers. The slab's free faces can set its gap. The melt's height is fixed by an assumed volume for each oxide, which the added thickness mostly repeats.", "note": "This is one small glass. Its step scatters from glass to glass by 0.6 to 1.2 V, depending on the layer, so only the mean of many is a prediction. A state's shares are as the DFT code divides it among the atoms, and another division would give other shares.", "zero_of_the_shifts": "The blank only adds HfO₂ to HfO₂, which should shift nothing, yet its vacuum step lies 0.26 ± 0.05 V from that of the stack with no layer, for an unknown cause. So the zero of these shifts is unsure by about that much, and those from the blank were mostly more negative than the measured ones.", "threshold_shift_of_all_cells_V": {"mean": -0.715, "standard_error": 0.079, "cells": 128, "mean_from_the_stack_with_no_layer": -0.45}, "r2SCAN": {"vacuum_step_hafnia_less_silica_eV": -1.602, "slab_gap_eV": 3.637, "highest_filled_state_shares": {"Si": 0.04, "O": 0.94, "Hf": 0.0, "Sc": 0.0, "Sr": 0.02}, "lowest_empty_state_shares": {"Si": 0.0, "O": 0.39, "Hf": 0.61, "Sc": 0.0, "Sr": 0.0}, "threshold_shift_V": -0.33, "largest_force_left_eV_per_angstrom": 0.089, "dopants": {"Sc": {"effective_coordination_number": 5.52, "oxygen_bond_angstrom": 2.121, "share_of_its_oxygens_on_Si": 0.15, "share_of_its_oxygens_on_Hf": 0.85}, "Sr": {"effective_coordination_number": 4.82, "oxygen_bond_angstrom": 2.522, "share_of_its_oxygens_on_Si": 0.63, "share_of_its_oxygens_on_Hf": 0.58}}, "Si_O_Si_bridges": 42, "oxygens_on_one_Si": 12, "O_O_bonds": 0}, "structure_from_the_learned_potentials": {"cell_angstrom": [10.5, 10.5, 29.0], "elements": "Si O O O O Si Si O O O Si O Si O O Si Si O Si Si O O O O O O O Si O O Si O O O O O O O Si O Si Si O O Si O Si O O O O Si O O O O Si O O O Si O O Si O O Si O O Si Si Si O Hf Hf O O O O O O O O Hf O Hf O O O O O Hf O Hf O Hf O O O O O Hf Hf O O Hf Hf O O O O O Hf Hf O O O O Hf Hf O O O O Hf Hf O O O O Hf Hf O O Hf Hf O Hf Hf O O O Hf O Sc Sc O O Sc O Sr Sr Sc O Sr O O O O O Sr O", "tags": "000001011011011100101010101100101100001101100101011011011110000110100100221222121111112221212121122121112212111222111122122112111222222112212211111111111111111111", "positions_angstrom": [[2.89, 8.423, 5.876], [7.888, 6.806, 6.224], [8.286, 2.009, 7.203], [9.665, 8.575, 5.728], [4.387, 8.602, 5.301], [8.917, 1.688, 12.553], [6.776, 9.222, 8.758], [4.108, 3.299, 9.876], [1.3, 4.89, 13.56], [8.072, 8.752, 7.894], [9.996, 9.661, 12.478], [2.291, 3.946, 11.407], [1.938, 3.24, 6.943], [6.678, 10.331, 9.907], [10.072, 6.678, 14.422], [8.315, 6.574, 9.764], [1.843, 8.073, 8.417], [3.144, 2.26, 6.464], [8.712, 7.503, 14.321], [1.388, 6.0, 6.418], [6.252, 2.238, 10.637], [4.971, 0.527, 5.711], [0.646, 8.548, 12.326], [1.742, 9.541, 5.519], [8.291, 4.579, 15.642], [8.966, 5.626, 8.413], [7.751, 5.55, 10.823], [8.904, 3.187, 15.148], [0.643, 9.047, 7.876], [0.4, 2.81, 6.639], [0.1, 1.238, 10.291], [2.182, 4.626, 6.18], [2.651, 0.154, 13.404], [5.335, 4.651, 15.262], [7.006, 9.18, 5.466], [5.868, 2.868, 6.155], [1.496, 6.551, 7.95], [10.315, 5.756, 6.121], [0.695, 7.608, 10.98], [7.018, 7.732, 9.619], [8.16, 8.385, 6.3], [6.351, 0.726, 11.221], [7.637, 0.755, 12.213], [10.125, 0.452, 6.248], [8.85, 5.644, 6.789], [1.677, 1.722, 10.432], [0.329, 9.528, 6.338], [1.816, 8.295, 9.987], [4.987, 1.571, 8.215], [9.712, 2.271, 11.249], [1.469, 6.282, 11.377], [9.874, 1.693, 7.22], [10.093, 10.298, 10.915], [5.014, 0.356, 12.004], [2.157, 7.042, 5.441], [4.17, 2.178, 13.887], [4.209, 0.573, 13.46], [9.725, 7.361, 10.32], [8.835, 8.848, 13.331], [5.635, 9.435, 7.631], [4.702, 1.822, 6.622], [6.578, 3.609, 8.517], [3.113, 8.473, 7.493], [2.26, 5.307, 12.366], [8.497, 1.961, 16.127], [1.97, 3.516, 8.528], [2.487, 3.124, 10.028], [10.328, 1.296, 8.705], [8.047, 4.34, 6.325], [5.481, 2.694, 9.286], [7.188, 3.207, 7.047], [5.518, 9.542, 6.018], [3.531, 2.099, 21.871], [0.03, 0.628, 23.264], [1.795, 7.241, 18.004], [7.026, 2.098, 21.876], [5.275, 4.586, 23.641], [5.281, 7.027, 23.692], [10.237, 1.049, 18.497], [5.282, 9.835, 23.638], [3.565, 6.08, 17.93], [2.036, 7.06, 15.914], [8.788, 9.01, 19.872], [3.53, 9.855, 19.608], [5.09, 0.589, 19.53], [0.034, 4.867, 19.5], [0.027, 4.626, 21.684], [0.025, 7.35, 21.879], [0.035, 9.877, 21.68], [3.588, 3.199, 18.124], [1.783, 9.832, 23.635], [5.207, 7.377, 18.151], [3.528, 4.627, 21.686], [3.564, 4.723, 19.518], [0.028, 2.101, 21.878], [7.085, 4.963, 19.559], [1.795, 8.643, 20.026], [3.528, 7.347, 21.882], [8.776, 4.586, 23.64], [5.234, 8.588, 20.024], [7.033, 7.346, 21.873], [1.692, 2.232, 18.113], [0.674, 5.354, 15.46], [1.733, 5.964, 19.608], [1.782, 1.774, 23.688], [3.531, 0.628, 23.263], [6.785, 5.927, 15.762], [8.774, 7.03, 23.699], [8.865, 6.086, 19.547], [1.763, 3.45, 19.993], [8.836, 3.484, 20.006], [3.534, 9.872, 21.681], [7.029, 5.88, 23.268], [8.777, 3.216, 22.166], [5.302, 3.526, 20.093], [3.477, 8.722, 17.922], [7.026, 6.276, 17.788], [2.04, 0.624, 19.285], [7.027, 0.63, 23.267], [8.778, 8.466, 22.164], [5.163, 7.198, 16.069], [1.776, 4.582, 23.64], [8.782, 9.839, 23.632], [2.311, 1.564, 16.354], [8.781, 2.436, 18.128], [1.778, 8.463, 22.164], [6.778, 8.848, 17.933], [2.55, 4.412, 15.753], [7.074, 3.625, 18.093], [5.276, 1.779, 23.694], [5.277, 3.218, 22.166], [5.281, 8.464, 22.165], [1.772, 7.025, 23.694], [7.029, 9.876, 21.683], [0.024, 5.878, 23.27], [6.863, 9.921, 19.578], [0.078, 3.532, 17.948], [1.779, 3.216, 22.164], [3.525, 5.878, 23.271], [0.09, 6.094, 17.503], [8.776, 1.779, 23.693], [7.03, 4.624, 21.685], [0.175, 9.896, 19.506], [5.363, 1.667, 16.64], [5.563, 2.24, 18.474], [8.855, 7.503, 17.957], [4.936, 10.148, 14.564], [5.319, 5.982, 19.673], [4.038, 2.836, 15.831], [7.385, 6.609, 13.904], [2.784, 9.599, 15.584], [6.864, 10.396, 15.896], [3.705, 5.933, 15.2], [3.685, 5.762, 13.005], [1.616, 2.346, 13.657], [10.491, 3.405, 15.175], [0.179, 8.654, 17.947], [8.278, 7.846, 15.891], [9.995, 0.636, 13.284], [7.455, 1.04, 18.64], [6.184, 5.007, 12.372], [8.449, 2.837, 13.58]]}, "structure_after_r2SCAN": {"cell_angstrom": [10.5, 10.5, 29.0], "elements": "Si O O O O Si Si O O O Si O Si O O Si Si O Si Si O O O O O O O Si O O Si O O O O O O O Si O Si Si O O Si O Si O O O O Si O O O O Si O O O Si O O Si O O Si O O Si Si Si O Hf Hf O O O O O O O O Hf O Hf O O O O O Hf O Hf O Hf O O O O O Hf Hf O O Hf Hf O O O O O Hf Hf O O O O Hf Hf O O O O Hf Hf O O O O Hf Hf O O Hf Hf O Hf Hf O O O Hf O Sc Sc O O Sc O Sr Sr Sc O Sr O O O O O Sr O", "tags": "000001011011011100101010101100101100001101100101011011011110000110100100221222121111112221212121122121112212111222111122122112111222222112212211111111111111111111", "positions_angstrom": [[2.89, 8.423, 5.876], [7.888, 6.806, 6.224], [8.286, 2.009, 7.203], [9.665, 8.575, 5.728], [4.387, 8.602, 5.301], [8.953, 1.602, 12.477], [6.776, 9.222, 8.758], [4.126, 3.3, 9.86], [1.366, 4.87, 13.444], [8.072, 8.752, 7.894], [10.029, 9.575, 12.408], [2.267, 3.844, 11.358], [1.938, 3.24, 6.943], [6.78, 10.413, 9.802], [10.099, 6.543, 14.234], [8.313, 6.571, 9.754], [1.843, 8.073, 8.417], [3.144, 2.26, 6.464], [8.745, 7.365, 14.136], [1.388, 6.0, 6.418], [6.262, 2.25, 10.644], [4.971, 0.527, 5.711], [0.687, 8.46, 12.314], [1.742, 9.541, 5.519], [8.406, 4.477, 15.528], [8.966, 5.626, 8.413], [7.743, 5.517, 10.769], [8.957, 3.086, 14.962], [0.643, 9.047, 7.876], [0.4, 2.81, 6.639], [0.176, 1.16, 10.254], [2.182, 4.626, 6.18], [2.647, 0.07, 13.166], [5.399, 4.501, 15.031], [7.006, 9.18, 5.466], [5.868, 2.868, 6.155], [1.496, 6.551, 7.95], [10.315, 5.756, 6.121], [0.72, 7.552, 10.943], [7.025, 7.758, 9.638], [8.16, 8.385, 6.3], [6.389, 0.707, 11.144], [7.663, 0.687, 12.143], [10.125, 0.452, 6.248], [8.85, 5.644, 6.789], [1.763, 1.616, 10.35], [0.329, 9.528, 6.338], [1.823, 8.304, 9.982], [4.987, 1.571, 8.215], [9.812, 2.19, 11.224], [1.515, 6.207, 11.226], [9.874, 1.693, 7.22], [10.17, 10.219, 10.863], [5.036, 0.232, 11.817], [2.157, 7.042, 5.441], [4.231, 2.056, 13.651], [4.21, 0.45, 13.251], [9.73, 7.343, 10.317], [8.837, 8.747, 13.194], [5.635, 9.435, 7.631], [4.702, 1.822, 6.622], [6.578, 3.609, 8.517], [3.113, 8.473, 7.493], [2.3, 5.249, 12.232], [8.559, 1.824, 15.889], [1.97, 3.516, 8.528], [2.514, 3.057, 9.983], [10.328, 1.296, 8.705], [8.047, 4.34, 6.325], [5.495, 2.688, 9.28], [7.188, 3.207, 7.047], [5.518, 9.542, 6.018], [3.632, 1.92, 21.582], [0.131, 0.45, 22.975], [1.892, 7.104, 17.795], [7.127, 1.919, 21.587], [5.376, 4.407, 23.352], [5.382, 6.848, 23.403], [10.347, 0.916, 18.227], [5.383, 9.656, 23.348], [3.646, 5.913, 17.659], [2.081, 6.907, 15.706], [8.889, 8.833, 19.562], [3.629, 9.702, 19.325], [5.189, 0.413, 19.236], [0.12, 4.715, 19.23], [0.128, 4.448, 21.395], [0.126, 7.171, 21.59], [0.136, 9.699, 21.391], [3.692, 3.022, 17.847], [1.884, 9.654, 23.346], [5.288, 7.224, 17.907], [3.629, 4.448, 21.396], [3.654, 4.544, 19.234], [0.129, 1.922, 21.589], [7.162, 4.804, 19.291], [1.892, 8.471, 19.735], [3.63, 7.169, 21.592], [8.877, 4.407, 23.35], [5.323, 8.416, 19.749], [7.134, 7.167, 21.584], [1.768, 2.083, 17.826], [0.696, 5.225, 15.302], [1.835, 5.791, 19.367], [1.884, 1.595, 23.398], [3.632, 0.449, 22.973], [6.841, 5.78, 15.544], [8.875, 6.852, 23.41], [8.942, 5.93, 19.314], [1.854, 3.27, 19.703], [8.942, 3.32, 19.728], [3.636, 9.694, 21.392], [7.13, 5.701, 22.979], [8.878, 3.037, 21.877], [5.4, 3.355, 19.813], [3.566, 8.564, 17.648], [7.104, 6.137, 17.568], [2.141, 0.447, 18.962], [7.128, 0.452, 22.978], [8.879, 8.287, 21.875], [5.233, 7.042, 15.833], [1.877, 4.404, 23.351], [8.883, 9.66, 23.343], [2.382, 1.413, 16.075], [8.873, 2.286, 17.872], [1.879, 8.285, 21.874], [6.826, 8.714, 17.65], [2.591, 4.249, 15.574], [7.162, 3.476, 17.828], [5.377, 1.6, 23.405], [5.378, 3.039, 21.877], [5.382, 8.285, 21.876], [1.873, 6.846, 23.404], [7.13, 9.697, 21.394], [0.125, 5.7, 22.98], [6.957, 9.76, 19.292], [0.167, 3.405, 17.654], [1.88, 3.037, 21.875], [3.626, 5.699, 22.982], [0.154, 5.976, 17.33], [8.877, 1.6, 23.404], [7.131, 4.445, 21.396], [0.282, 9.753, 19.21], [5.482, 1.535, 16.357], [5.671, 2.072, 18.2], [8.94, 7.36, 17.745], [4.904, 10.004, 14.355], [5.389, 5.813, 19.419], [4.128, 2.705, 15.596], [7.429, 6.465, 13.711], [2.733, 9.447, 15.313], [6.908, 10.217, 15.581], [3.739, 5.786, 15.036], [3.744, 5.667, 12.839], [1.692, 2.278, 13.49], [10.543, 3.269, 14.924], [0.291, 8.538, 17.652], [8.325, 7.712, 15.696], [9.996, 0.538, 13.237], [7.566, 0.895, 18.412], [6.15, 4.841, 12.229], [8.429, 2.796, 13.417]]}, "run_times": ["melt and quench of 2 cells with the learned potential PET-MAD, 64 runs (162 atoms): 1,805 to 4,701 s each on 4 vCPUs (AMD EPYC, Intel Xeon).", "r²SCAN relaxation, 128 runs (162 atoms): 118 to 1,779 s each on 16 vCPUs (AMD EPYC, Intel Xeon).", "HSE06 single point, 4 runs (162 atoms): 430 to 992 s each on 16 vCPUs (AMD EPYC, Intel Xeon)."]}